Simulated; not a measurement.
{"formula": "Tl3Sm3HfS8", "space_group": "R-3m", "property": "relaxed structure and formation energy", "method": {"name": "r²SCAN+rVV10", "program": "our DFT code"}, "notes": ["A learned potential took the relaxation's first steps, and DFT finished it. No distortion of lower symmetry was looked for, except any that an order of spins or orbitals brings, so the crystal may be unstable against one.", "The values with spin–orbit coupling rest on a further run, with no atom moved. All the others leave it out. In our tests on six compounds, our DFT code and VASP differed by 0.01 eV per atom on average in the coupling's effect on the formation energy.", "The hull is built from a list of measured and predicted phases of these elements, in the same method. Most of those were relaxed by a learned potential and then loosely by DFT, which in a few left the potential's cell as it was.", "A label such as S1 counts that element's sites, in the structure's order.", "Our list of phases has no other structure of this formula, so none was compared.", "Sm is calculated as trivalent, with its 4f electrons held in the core, so their moment and levels are left out. Its PAW file is pslibrary's, regenerated with an added f projector that was set by agreement with VASP.", "Holding 4f in the core leaves false steps in formation energy from one lanthanide to the next. The energy above the hull mostly cancels these steps. A frozen 4f shell overstates the lanthanides' contraction. In our r²SCAN tests against measured cells, insulators' volumes were typically 2% too large with Pr or Nd and 1 to 2% too small with Dy to Tm, against 0.5% too large with Y, La or Lu. Sm's empty 4f level may really lie below the conduction band, and narrow the gap.", "The gap in r²SCAN+rVV10 is typically 20 to 30% too narrow, by our tests.", "Its values with spin–orbit coupling are our DFT code's without it, plus the changes that VASP finds in r²SCAN, since our DFT code can't add it with our PAW files that hold 4f electrons in the core."], "values": {"formation_energy_eV_per_atom": -1.712, "energy_above_hull_meV_per_atom": 31, "band_gap_eV": 1.26, "gap_is_direct": true, "least_direct_gap_eV": 1.26, "density_g_per_cm3": 6.03, "volume_Å3_per_atom": 27.53, "magnetic_order_without_4f_moments": "none", "formation_energy_with_spin_orbit_eV_per_atom": -1.68, "band_gap_with_spin_orbit_eV": 1.23, "least_direct_gap_with_spin_orbit_eV": 1.23, "dimensions_of_bonding": 3, "is_polar": false, "nearest_neighbours_Å": {"Hf–S": 2.58, "Sm–S": 2.77, "Tl–S": 3.19}, "neighbours": {"Tl": "6 S at 3.19 Å", "Sm": "6 S (2 at 2.77 and 4 at 2.80 Å) [SmS₆ octahedron, angles 80 to 100°]", "Hf": "6 S at 2.58 Å [HfS₆ octahedron]", "S1": "3 Sm at 2.77 Å and 3 Tl at 3.19 Å", "S2": "1 Hf at 2.58 Å, 2 Sm at 2.80 Å and 2 Tl at 3.19 Å"}, "shortest_distances_of_other_pairs_Å": {"Tl–Tl": 3.99, "Sm–Sm": 3.99, "Sm–Hf": 3.99}, "lowest_mixture_of_other_formulas": [{"formula": "TlSmS2", "space_group": "R-3m", "share_of_atoms": 0.444, "formation_energy_eV_per_atom": -1.707, "structure_is_from": "the Materials Project"}, {"formula": "Sm2HfS5", "space_group": "Pnma", "share_of_atoms": 0.356, "formation_energy_eV_per_atom": -2.236, "structure_is_from": "the Materials Project"}, {"formula": "Tl4HfS4", "space_group": "P-1", "share_of_atoms": 0.2, "formation_energy_eV_per_atom": -0.945, "structure_is_from": "the Materials Project"}], "energy_above_that_mixture_meV_per_atom": 31}, "structure": {"cell": {"a": 7.975, "c": 22.491}, "sites": [["Tl", "9d", 0.5, 0, 0.5], ["Sm", "9e", 0.5, 0, 0], ["Hf", "3a", 0, 0, 0], ["S", "6c", 0, 0, 0.2649], ["S", "18h", 0.1543, 0.8457, 0.0648]], "relaxed_in": "r²SCAN+rVV10", "before_relaxation": {"source": "a calculated one from the Alexandria database", "space_group": "R-3m", "cell": {"a": 8.046, "c": 22.766}, "sites": [["Tl", "9d", 0.5, 0, 0.5], ["Sm", "9e", 0.5, 0, 0], ["Hf", "3a", 0, 0, 0], ["S", "6c", 0, 0, 0.2657], ["S", "18h", 0.154, 0.846, 0.0638]]}}, "notes_on_the_results": {"notes": ["Through its 6 S, Tl shares edges with 4 Tl, 4 Sm and 2 Hf, and corners with 6 Sm. Through its 6 S, Sm shares edges with 4 Tl, 4 Sm and 2 Hf, and corners with 6 Tl. Through its 6 S, Hf shares edges with 6 Tl and 6 Sm.", "The formation energy is relative to hcp Tl, rhombohedral Sm, hcp Hf and orthorhombic S₈.", "No moments survive from a start with parallel spins.", "The band gap is direct, at the zone-boundary point k = (0, 0, 1.5). Here k is in the reciprocal axes of the conventional cell.", "In VASP's r²SCAN, the gap with spin–orbit coupling is 1.27 eV, against 1.30 eV without it."], "on_the_method": {"known_error": "On compounds with a large volume per atom in our tests, it missed measured formation enthalpies by 0.06 eV per atom and volumes by 1.7% on average. Its competing phases and elements may have used any of our builds. Put on one zero, their energies agreed within 0.13 meV per atom in nine of ten, but about one magnetic run in fifty ended in another state."}}, "run_times": {"relaxation_and_ground_state": ["The learned potential PET-OMat, first guess at the structure, which DFT may not use (15 atoms): 6 s on 4 vCPUs (Intel Xeon).", "Our DFT code, r²SCAN+rVV10 single point (15 atoms, 25 k-points, spin-polarised): 21 s on 4 vCPUs (Intel Xeon).", "Our DFT code, r²SCAN+rVV10 relaxation (15 atoms, 25 k-points, 5 steps): 18 s on 4 vCPUs (Intel Xeon).", "Our DFT code, r²SCAN+rVV10 relaxation (15 atoms, 100 k-points, 2 steps): 10 s on 16 vCPUs (Intel Xeon).", "Our DFT code, r²SCAN+rVV10 single point with band energies (15 atoms, 25 k-points, bands at 38 k-points): 8 s on 16 vCPUs (Intel Xeon).", "Our DFT code, r²SCAN+rVV10 single point with band energies (15 atoms, 25 k-points, bands at 3 k-points): 10 s on 4 vCPUs (Intel Xeon)."]}}